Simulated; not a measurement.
{"formula": "RuMo2Se4", "space_group": "P-1", "property": "Bader charges", "method": {"name": "r²SCAN, with Bader's analysis of the density", "program": "our DFT code", "known_error": "In our tests on over 100 crystals, our DFT code's and VASP's mean charges of an element differed by 0.01 e in the median, and by about 0.3 e at most, in perchlorates, where our DFT code's match a calculation with all the electrons."}, "notes": ["Sites are numbered by element in the order of the structure's list, and are given only where an element's atoms differ by 0.05 e or more.", "A Bader charge is not an oxidation state: in a salt it's usually smaller, and in an alloy it also counts how the atoms share the space.", "Our own script averages the atoms' charges, and gives any maximum of the density on a bond between two like atoms of a non-metal or metalloid to those atoms."], "structure": {"cell": {"a": 6.705, "b": 6.709, "c": 6.814, "alpha": 92.14, "beta": 94.38, "gamma": 94.02}, "sites": [["Ru", "2i", 0.0504, 0.4108, 0.238], ["Mo", "2i", 0.0845, 0.7625, 0.448], ["Mo", "2i", 0.2633, 0.4589, 0.5906], ["Se", "2i", 0.1222, 0.285, 0.8825], ["Se", "2i", 0.2304, 0.1311, 0.3809], ["Se", "2i", 0.2769, 0.7873, 0.7835], ["Se", "2i", 0.3705, 0.6265, 0.2716]], "relaxed_in": "r²SCAN", "starting_structure": "a calculated one from the Materials Project"}, "values": {"mean_charges_e": {"Ru": 0.21, "Mo": 1.01, "Se": -0.56}, "charges_of_unlike_sites_e": {"Se1": -0.54, "Se2": -0.61, "Se3": -0.49, "Se4": -0.6}, "mean_basin_volumes_Å3": {"Ru": 14.5, "Mo": 13.5, "Se": 27.7}}, "ground_state": {"method": "r²SCAN", "program": "our DFT code", "energy_above_hull_meV_per_atom": 0, "magnetic_order": "none"}, "notes_on_the_results": {"notes": ["The remaining notes are on the crystal's structure and ground state.", "At its size, the gap in r²SCAN is typically 20 to 40% too narrow, by our tests, and can be under half the real one."]}, "run_times": {"this_property": ["Our DFT code, r²SCAN single point with Bader charges (14 atoms, 128 k-points): 20 s on 16 vCPUs (AMD EPYC)."]}}